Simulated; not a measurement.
{"formula": "Sr2Pd3Cu", "space_group": "P6_3/mmc", "property": "electric field gradients and quadrupole couplings", "method": {"name": "r²SCAN", "program": "our DFT code", "known_error": "In our tests on 74 crystals, 83 quadrupole couplings of various elements lay typically 10% from the measured ones, and within 25% four times in five, though small ones can be far off."}, "notes": ["The gradients are for atoms at rest. Vzz is the tensor's principal value of largest size. A coupling is the size of eQVzz/h, for the isotope's tabulated quadrupole moment Q (Stone, IAEA, INDC(NDS)-0833, 2021).", "The gradient at Pd is what is left of large parts that cancel. In our repeats of gradients over 0.3 × 10²¹ V/m² that passed our other checks, our DFT code's and VASP's sizes differed by over a quarter at 3 of 36 sites of Pd and 12 of 55 of Pt."], "caution": "Some of these results are doubtful; see the notes after them.", "values": {"sites": {"Sr": {"Vzz_1e21_V_per_m2": -0.59, "asymmetry": 0.0, "isotope": "87Sr", "quadrupole_coupling_size_MHz": 4.34, "highest_NQR_line_MHz": 0.724}, "Pd": {"Vzz_1e21_V_per_m2": -11.7, "asymmetry": 0.09, "isotope": "105Pd", "quadrupole_coupling_size_MHz": 187, "highest_NQR_line_MHz": 56.1}, "Cu": {"Vzz_1e21_V_per_m2": -5.81, "asymmetry": 0.0, "Vzz_axis": "along c", "isotope": "63Cu", "quadrupole_coupling_size_MHz": 30.9, "highest_NQR_line_MHz": 15.4}}}, "structure": {"cell": {"a": 5.625, "c": 8.732}, "sites": [["Sr", "4f", "1/3", "2/3", 0.0632], ["Pd", "6h", 0.836, 0.672, 0.25], ["Cu", "2a", 0, 0, 0]], "relaxed_in": "r²SCAN", "starting_structure": "a calculated one from the Alexandria database"}, "ground_state": {"method": "r²SCAN", "program": "our DFT code", "energy_above_hull_meV_per_atom": 24, "magnetic_order": "none"}, "notes_on_the_results": {"notes": ["By Löwdin's projections, Cu's d orbitals hold 9.78 electrons, and dxy + dx²−y² − (dxz + dyz)/2 − dz² is +0.01, with z along the axis of Vzz. These counts move charge from anions to cations, so they compare only between sites with like neighbours, and to about 0.03 electron. A positive imbalance makes Vzz more positive, but uneven p orbitals, which aren't counted, often outweigh it.", "At Sr and Pd, a coarser mesh of k-points may change the gradient by up to a quarter, or by 0.04 × 10²¹ V/m² where it is small.", "The remaining notes are on the crystal's structure and ground state.", "Another structure of this formula, one built by analogy with a form of Ca₂Pd₃Cu, in space group R-3m, lies 24 meV per atom below the crystal."]}, "run_times": {"this_property": ["Our DFT code, r²SCAN single point with electric field gradients (12 atoms, 1,152 k-points): 15 s on 16 vCPUs (Intel Xeon).", "Our DFT code, r²SCAN single point with electric field gradients (12 atoms, 486 k-points): 14 s on 4 vCPUs (AMD EPYC).", "Our DFT code, r²SCAN single point (12 atoms, 486 k-points): 38 s on 4 vCPUs (Intel Xeon).", "Together these used 7.5 vCPU-minutes."]}}